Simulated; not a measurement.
{"material": "A free film of monoclinic (P2₁/c) Hf0.5Zr0.5O2 with (111) faces, 2 layers of cations thick, with its lattice free, bare", "series": ["A free film of monoclinic (P2₁/c) Hf0.5Zr0.5O2 with (111) faces, 2 layers of cations thick, bare. What changes is the strain.", "A free film of monoclinic (P2₁/c) Hf0.5Zr0.5O2 with (111) faces, with its lattice free, bare. What changes is the thickness.", "A free film of a compound in the phase monoclinic (P2₁/c) with (111) faces, 2 layers of cations thick, with its lattice free, bare. What changes is the compound.", "A free film of Hf0.5Zr0.5O2 with faces that come from the fluorite cube's {111}, 2 layers of cations thick, with its lattice free, bare. What changes is the phase and its face."], "method": "Plane-wave PAW DFT in VASP 6.6.1, with static nuclei and a 600 eV cutoff, on a neutral periodic film of Zr4Hf4O16 with 14 Å of vacuum and a dipole correction. It was cut from the crystal's r²SCAN+rVV10 structure (indexed on a cell of 5.107, 5.209 and 5.268 Å at 90.0°, 99.2° and 90.0°), with a face of 7.295 × 7.409 Å at 115.0°. Hf and Zr fill alternate planes, which cross the film. Energies are on a 1×2 k-mesh that is shifted off Γ. Levels are on a 2×2 one with Γ, which can miss a band's edge, and so are HSE06's energies, as differences from r²SCAN+rVV10's. One-shot HSE06 is HSE06's energy and levels on r²SCAN+rVV10's orbitals, without self-consistency. There is no vibrational energy, substrate or electrode. It began as the film that was found at that lattice with the help of the learned potential PET-MAD, whose search is in its own record, and r²SCAN+rVV10 then relaxed its atoms and its face's cell, with steps from PET-MAD. Areas are those before that, and its bonds are compared with the crystal's with that strain undone. Every atom was free, with no symmetry. The other functionals' values are single points on that structure and on its crystal's. By our own marks, a film keeps its phase if at most a twentieth of its middle layers' bonds break, as few are new, and as vectors they lie within 0.42 Å of the crystal's on average. A bond that moves by over 1.2 Å counts as broken.", "known_errors": ["r²SCAN+rVV10's bare surface energies, as means over Wulff shapes, against 17 measured on oxides, nearly all by calorimetry on powders: 28% off on average (our mark is 25%), and 7 are too large in size; the changes between them are 79% off (mark 50%), and 37 of 49 go the right way. This missed our marks. The measurements disagree too: monoclinic ZrO2 has 3.45 J/m² by its heat of solution (Radha et al., 2009), and 1.93 by that of adsorbing water (Drazin and Castro, 2015).", "r²SCAN+rVV10's shifts of the outer atoms, against 18 from diffraction on TiO2, Al2O3, MgO and ZnO: 64% off on average (our mark is 40%), and 12 are too large in size; 16 of 18 have the right sign. This missed our marks.", "The crystals' ionisation energies in HSE06, one-shot or self-consistent, against 9 from photoemission on oxides and GaN: 7% off on average (our mark is 10%), and 3 are too large in size; the changes between them are 71% off (mark 50%), and 24 of 27 go the right way. This missed our marks.", "A search with twice the effort, from another seed, found a lower form, by over 0.02 J/m², in 0 of 40 bare films that keep their phase. The largest gain was 0.00 J/m², or 0% of their mean surface energy.", "The records give the forms so found, but a film with no such start may have missed as much.", "In PBEsol, Quantum ESPRESSO's energies for each area differ from VASP's by 1.1% on average, in 82 of our bare films.", "On average over the 306 of our bare Hf0.5Zr0.5O2 films that had both, one-shot HSE06 differs from self-consistent HSE06 by 0.2% in the energy for each area, +0.05 eV (+0.6%) in the ionisation energy and +0.13 eV (+2.4%) in the gap."], "doubts": ["Some of these results are doubtful; see the notes after them."], "thickness_at_the_crystal's_density_nm": 0.56, "r²SCAN+rVV10_phase": "Of the 28 bonds that its middle has as cut, it has broken 4, and it has made 4 new. As vectors they lie 0.70 Å from the crystal's. The coordination there is 6.9. So it has left its phase, as it was cut.", "energies": {"about": "The film's energy over that of its crystal, for the area of its two faces, so it's their mean.", "excess_energy_J_per_m2": {"r²SCAN+rVV10": 1.1, "r²SCAN": 0.952, "PBEsol": 0.869, "LDA": 0.973, "one-shot HSE06": 0.856, "HSE06": 0.854, "spread_as_percent_of_the_main_value": 22}, "the_compound's_usual_phase": "monoclinic (P2₁/c)", "the_film's_energy_over_that_phase's_crystal_meV_per_cation": {"r²SCAN+rVV10": 840.5, "r²SCAN": 727.4, "PBEsol": 664.3, "LDA": 743.6, "one-shot HSE06": 654.3, "HSE06": 652.8}}, "r²SCAN+rVV10_stress": {"principal_strains_percent": [-5.06, -14.14], "energy_gained_by_freeing_the_lattice_meV_per_cation": 380.8}, "levels_eV": {"the_top's_vacuum_over_the_bottom's": {"r²SCAN+rVV10": 0.0, "r²SCAN": 0.0, "PBEsol": 0.0, "LDA": 0.0, "HSE06": 0.0}, "about_the_edges": "Against the vacuum beside each face. The film's own edges are its last filled and first empty levels, wherever in the film they lie.", "the_film's_own_edges": {"r²SCAN+rVV10": {"top": {"ionisation_energy": 7.78, "electron_affinity": 3.09}, "bottom": {"ionisation_energy": 7.79, "electron_affinity": 3.1}, "gap": 4.69}, "one-shot HSE06": {"top": {"ionisation_energy": 8.52, "electron_affinity": 2.62}, "bottom": {"ionisation_energy": 8.52, "electron_affinity": 2.62}, "gap": 5.9}, "HSE06": {"top": {"ionisation_energy": 8.49, "electron_affinity": 2.68}, "bottom": {"ionisation_energy": 8.49, "electron_affinity": 2.69}, "gap": 5.81}}}, "r²SCAN+rVV10_structure": {"about": "Coordinations are Hoppe's effective ones, with their weighted bond lengths. An anion's charge is Bader's, with its hydrogens'. A face's anions are those down to 1.2 Å under its outer layer of cations.", "space_group_within_0.05_A": "P2/m", "its_cut_leaves_two_like_faces": true, "the_crystal": {"coordination": 6.7, "bond_A": 2.134, "bader_charge_e": 2.66, "anions": ["4 O on 3 cations at 2.09 Å, -1.31 e", "4 O on 4 cations at 2.20 Å, -1.36 e"]}, "layers_of_cations_from_the_top": {"coordination": [6.9, 6.9], "bond_A": [2.148, 2.148], "bader_charge_e": [2.67, 2.67]}, "spacings_between_them_A": [3.056], "their_changes_from_the_crystal's_percent": [8.2], "each_face's_anions_and_any_foreign_ones_inside": {"top": ["4 O on 3 cations at 2.15 Å, -1.34 e", "4 O on 4 cations at 2.15 Å, -1.34 e"], "bottom": ["4 O on 3 cations at 2.15 Å, -1.34 e", "4 O on 4 cations at 2.15 Å, -1.34 e"]}, "cell_A": [[6.783, -0.273, 0.0], [-3.161, 6.014, 0.0], [0.0, 0.0, 18.8]], "fractional_positions": {"O": "0.0740 0.3082 0.6286; 0.5740 0.3082 0.6286; 0.0769 0.8141 0.6283; 0.5769 0.8141 0.6283; 0.7426 0.6455 0.5380; 0.2426 0.6455 0.5380; 0.7416 0.1435 0.5376; 0.2416 0.1435 0.5376; 0.4088 0.4787 0.4624; 0.9088 0.4787 0.4624; 0.9077 0.9765 0.4620; 0.4077 0.9765 0.4620; 0.5735 0.8081 0.3716; 0.0735 0.8081 0.3716; 0.0764 0.3138 0.3714; 0.5764 0.3138 0.3714", "Zr": "0.9088 0.4777 0.5820; 0.4087 0.4777 0.5820; 0.7419 0.1443 0.4180; 0.2419 0.1443 0.4180", "Hf": "0.4086 0.9779 0.5805; 0.9086 0.9779 0.5805; 0.2417 0.6442 0.4195; 0.7417 0.6442 0.4195"}}, "notes_on_the_results": {"doubts": ["This film has left the phase that it was cut from, so its values are those of what it became, and its energy for each area isn't that phase's surface energy. "]}, "run_times": ["a crystal's r²SCAN+rVV10 relaxation in VASP, with steps from PET-MAD, 5 runs (12 to 24 atoms): 246 to 776 s each on 16 vCPUs (AMD EPYC, Intel Xeon).", "a search of the faces with the learned potential PET-MAD, 2 runs (24 atoms): 160 to 395 s each on 16 vCPUs (AMD EPYC, Intel Xeon).", "a film's r²SCAN+rVV10 relaxation in VASP, with steps from PET-MAD, 2 runs (24 atoms): 173 to 2,156 s each on 16 vCPUs (AMD EPYC).", "a film's r²SCAN+rVV10 relaxation in VASP, with steps from PET-MAD (24 atoms): 604 s on 8 vCPUs (AMD EPYC).", "a film's single points in VASP, in r²SCAN+rVV10, r²SCAN, PBEsol and the LDA, with Bader's charges by critic2 (24 atoms): 464 s on 8 vCPUs (AMD EPYC).", "a film's one-shot HSE06 single point in VASP, after one in r²SCAN+rVV10 (24 atoms): 272 s on 16 vCPUs (AMD EPYC).", "a film's HSE06 single point in VASP, after one in r²SCAN+rVV10 (24 atoms): 1,913 s on 16 vCPUs (AMD EPYC).", "a crystal's single points in VASP, in r²SCAN+rVV10, r²SCAN, PBEsol and the LDA, with Bader's charges by critic2 (12 atoms): 268 s on 8 vCPUs (AMD EPYC).", "a crystal's one-shot HSE06 single point in VASP, after one in r²SCAN+rVV10, 2 runs (12 atoms): 210 to 264 s each on 8 vCPUs (AMD EPYC).", "a crystal's HSE06 single point in VASP, after one in r²SCAN+rVV10, 2 runs (12 atoms): 929 to 1,086 s each on 32 vCPUs (AMD EPYC).", "a crystal's single points in VASP, in r²SCAN+rVV10, r²SCAN, PBEsol and the LDA, with Bader's charges by critic2 (12 atoms): 322 s on 16 vCPUs (AMD EPYC)."]}